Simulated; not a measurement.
{"formula": "CaLa2PdO6", "space_group": "P2_1/c", "property": "lattice thermal conductivity", "of": {"temperature_K": 300}, "method": {"name": "the phonons' Boltzmann equation with three-phonon, four-phonon and isotope scattering, and wave-like tunnelling between branches, on forces from r²SCAN", "program": "The DFT code, phono3py 4.13 and FourPhonon 1.3, with our own scripts for the force constants", "known_error": "In our test of r²SCAN near 300 K on 44 crystals that are bonded in three dimensions, it lay typically 13% above single crystals' measured values and 50% above polycrystals', and one in ten was off by a factor of 2."}, "notes": ["The crystal is taken as perfectly ordered, and any mixing of its elements on one kind of site, as in a solid solution, would usually lower the conductivity, and greatly if their masses differ widely.", "The conductivity is a mean over directions, for the perfect lattice as it is at 0 K, whether or not that survives to this temperature.", "The force constants were fitted to the forces in 70 randomly displaced supercells, with Born charges found by perturbation theory with r²SCAN.", "The strongest bonds set the cubic forces' share, which says little of a loosely held atom.", "The carriers' medians are weighted by the heat that each mode carries, and that of the free path needn't be the product of the other two. These medians follow whichever modes still carry the heat, so more scattering can raise them.", "Branches are counted from the lowest at each wavevector.", "The phonons' mesh has 315 wavevectors, and a listed mode's share of the heat is that of all its equivalent wavevectors together. The modes nearest Γ also stand for the longer waves that the mesh misses, so their shares, and those of the lowest frequencies, depend on the mesh.", "Tunnelling between branches is in the conductivity, and is left out of the shares of the heat and of the medians.", "Wavevectors q are in the reciprocal axes of the conventional cell.", "The remaining notes are on the crystal's structure and ground state.", "In our tests on compounds of Rh, Ir, Pd, Pt or Au with oxygen or a halogen, the gap in r²SCAN was typically 30 to 50% narrower than HSE06's, which may itself be too wide."], "structure": {"cell": {"a": 5.681, "b": 5.91, "c": 9.891, "beta": 124.59}, "sites": [["Ca", "2a", 0, 0, 0], ["La", "4e", 0.2649, 0.0558, 0.749], ["Pd", "2d", 0.5, 0, 0.5], ["O", "4e", 0.1606, 0.0402, 0.267], ["O", "4e", 0.266, 0.6868, 0.0523], ["O", "4e", 0.379, 0.2171, 0.06]], "relaxed_in": "r²SCAN", "starting_structure": "a calculated one from the Alexandria database"}, "values": {"conductivity_W_per_m_K": 3.2, "conductivity_by_axis_W_per_m_K": {"a": 3.4, "b": 3.0, "c": 3.3}, "isotopically_pure_conductivity_W_per_m_K": 3.2, "conductivity_in_100_nm_grains_W_per_m_K": 2.3, "conductivity_by_axis_within_one_100_nm_grain_W_per_m_K": {"a": 2.3, "b": 2.1, "c": 2.3}, "frequency_below_which_heat_is_carried_in_100_nm_grains_cm-1": {"50%": 64, "90%": 195}, "percent_of_heat_by_the_lowest_three_branches_in_100_nm_grains": 68, "lattice_thermal_diffusivity_mm2_per_s": 1.3, "isochoric_heat_capacity_MJ_per_m3_K": 2.46, "heat_carriers": {"median_free_path_nm": 44, "median_speed_km_per_s": 2.9, "median_lifetime_ps": 11, "percent_of_heat_capacity_that_carries_half_the_heat": 0.4}, "frequency_below_which_heat_is_carried_cm-1": {"50%": 49, "90%": 149}, "percent_of_heat_by_frequency_cm-1": {"0 to 50": 51, "50 to 100": 32, "100 to 150": 7, "150 to 200": 4, "200 to 250": 1, "250 to 300": 2, "over 300": 4}, "percent_of_heat_by_branch": {"1": 24, "2": 25, "3": 29, "4": 2, "5": 2, "6": 1, "7 to 60": 17}, "modes_that_carry_the_most_heat": [{"branch": 3, "at": "q = (1/9, 0, −1/5)", "equivalent_wavevectors": 2, "frequency_cm-1": 44, "speed_km_per_s": 5.6, "lifetime_ps": 26, "percent_of_heat": 4.7}, {"branch": 3, "at": "q = (1/9, 1/7, −1/5)", "equivalent_wavevectors": 4, "frequency_cm-1": 65, "speed_km_per_s": 5.2, "lifetime_ps": 15, "percent_of_heat": 4.2}, {"branch": 3, "at": "q = (1/9, 0, 0)", "equivalent_wavevectors": 2, "frequency_cm-1": 44, "speed_km_per_s": 5.3, "lifetime_ps": 25, "percent_of_heat": 4.2}, {"branch": 3, "at": "q = (0, 1/7, 0)", "equivalent_wavevectors": 2, "frequency_cm-1": 45, "speed_km_per_s": 5.1, "lifetime_ps": 22, "percent_of_heat": 3.9}, {"branch": 3, "at": "q = (0, 1/7, 1/5)", "equivalent_wavevectors": 4, "frequency_cm-1": 65, "speed_km_per_s": 4.8, "lifetime_ps": 11, "percent_of_heat": 2.8}, {"branch": 2, "at": "q = (1/9, 0, −1/5)", "equivalent_wavevectors": 2, "frequency_cm-1": 26, "speed_km_per_s": 3.4, "lifetime_ps": 41, "percent_of_heat": 2.6}, {"branch": 3, "at": "q = (1/9, 1/7, 0)", "equivalent_wavevectors": 4, "frequency_cm-1": 67, "speed_km_per_s": 5.2, "lifetime_ps": 9.2, "percent_of_heat": 2.6}, {"branch": 3, "at": "q = (0, 0, 1/5)", "equivalent_wavevectors": 2, "frequency_cm-1": 49, "speed_km_per_s": 5.5, "lifetime_ps": 14, "percent_of_heat": 2.5}], "heat_capacity_weighted_anharmonic_linewidth_percent_of_frequency": 2.7, "cubic_forces_at_classical_thermal_displacements_percent_of_harmonic": 15, "four_phonon_percent_of_heat_carrying_phonons_scattering": 9, "tunnelling_percent_of_conductivity": 11}, "ground_state": {"method": "r²SCAN", "program": "dft", "energy_above_hull_meV_per_atom": 0, "magnetic_order": "none"}, "notes_on_the_results": {"notes": ["The conductivity would be 10% higher without four-phonon scattering, and unchanged in the relaxation-time approximation.", "Our own correction for the longest sound waves, which phono3py's mesh samples poorly, gives 18% of the conductivity.", "The grains' walls are taken to scatter every phonon. The conductivity in grains includes 0.37 W/(m K) of tunnelling, which was calculated again with the walls' scattering added to the modes' widths. The values by axis within one grain include tunnelling.", "Tunnelling isn't calculated again for the mean values without four-phonon scattering and with one isotope of each element, but is held at 0.37 W/(m K).", "By the fitted force constants, the lowest optical mode at Γ is 77 cm⁻¹, with 81% of its kinetic energy on La; and the lowest mode of the waves that double the cell, at q = (0, 0, 1/2), is 53 cm⁻¹, moving the atoms mostly along a, with 62% of its kinetic energy on La, 17% on O and 14% on Pd. A mode can be low because its atoms are heavy, so these shares needn't show which atom is held most loosely.", "A separate calculation of its harmonic spectrum, by frozen waves, found no imaginary mode at its own wavevectors."]}, "run_times": {"this_property": ["Drawing of randomly displaced supercells: 3 s on 4 vCPUs (AMD EPYC).", "r²SCAN single point, 74 runs: from 8 s (60 atoms, 6 k-points) to 41 s (100 atoms, 9 k-points) on 16 vCPUs (AMD EPYC), summing to 22 min.", "r²SCAN DFPT permittivity and Born charges with their ground state (20 atoms, 60 k-points, further k-points of its own for the field's response): 22 s on 16 vCPUs (AMD EPYC).", "phono3py and FourPhonon, phonon Boltzmann transport with three-phonon scattering and randomly sampled four-phonon processes, after a fit of force constants to given forces (20 atoms, 315 three-phonon q-points): 5.0 min on 16 vCPUs (Intel Xeon).", "Together these used 7.4 vCPU-hours."]}}